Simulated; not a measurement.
{"formula": "Co2Ni5Pd", "space_group": "Pbam", "property": "Bader charges", "method": {"name": "r²SCAN, with Bader's analysis of the density", "program": "our DFT code", "known_error": "In our tests on over 100 crystals, our DFT code's and VASP's mean charges of an element differed by 0.01 e in the median, and by about 0.3 e at most, in perchlorates, where our DFT code's match a calculation with all the electrons."}, "notes": ["A Bader charge is not an oxidation state: in a salt it's usually smaller, and in an alloy it also counts how the atoms share the space.", "Our own script averages the atoms' charges, and gives any maximum of the density on a bond between two like atoms of a non-metal or metalloid to those atoms.", "Electrons between the atoms, as in an electride, count as an atom's unless the density has a maximum there.", "The remaining notes are on the crystal's structure and ground state.", "r²SCAN puts the magnetic metals Cr, Fe and Co too low in energy beside many of their compounds, so one that has been made can seem unstable, most of all where that element is among its competing phases.", "r²SCAN can give a metal moments that are too large, or that the real one lacks, and can choose the wrong order."], "structure": {"cell": {"a": 5.053, "b": 10.08, "c": 3.546}, "sites": [["Co", "4g", 0.2409, 0.1294, 0], ["Ni", "2b", 0, 0, 0.5], ["Ni", "4g", 0.2435, 0.8707, 0], ["Ni", "4h", -0.0011, 0.2458, 0.5], ["Pd", "2d", 0, 0.5, 0.5]], "relaxed_in": "r²SCAN", "starting_structure": "a calculated one from the Alexandria database"}, "values": {"mean_charges_e": {"Co": 0.29, "Ni": -0.02, "Pd": -0.46}, "mean_basin_volumes_Å3": {"Co": 10.5, "Ni": 10.9, "Pd": 14.8}}, "ground_state": {"method": "r²SCAN", "program": "our DFT code", "energy_above_hull_meV_per_atom": 57, "magnetic_order": "ferromagnetic"}, "run_times": {"this_property": ["Our DFT code, r²SCAN single point with Bader charges, with its SCF unconverged (16 atoms, 512 k-points, spin-polarised): 6.4 min on 16 vCPUs (Intel Xeon).", "Our DFT code, r²SCAN single point with Bader charges (16 atoms, 512 k-points, spin-polarised): 4.9 min on 32 vCPUs (AMD EPYC).", "Together these used 4.3 vCPU-hours."]}}